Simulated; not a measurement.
{"formula": "LaCr3(BO3)4", "space_group": "R32", "property": "dielectric response", "method": {"name": "r²SCAN+U (U = 1 eV on Cr) finite displacements for the vibrations and the Born charges, by forces and Berry phases, and HSE06 perturbation theory for the electronic permittivity, at 0 K, in its magnetic order", "program": "dft", "known_error": "In our tests of this method on magnetic insulators in which HSE06 gave a value, most of them with a U, the electronic permittivity was typically 5% from the measured one (12 crystals, whose mean errors reached 10%), and the static one typically 7% (15, many measured at room temperature, whose mean errors reached 21%)."}, "notes": ["Perturbation theory here doesn't take r²SCAN with spin, so the electronic permittivity is HSE06's, on the same structure.", "The indices and the reflectance, at normal incidence, hold well below the gap and above the vibrations, and the polarisability is by Clausius and Mossotti's relation. A single permittivity is a mean over directions, and the single index and the reflectance follow from the mean electronic permittivity. The principal indices are listed lowest first, and the birefringence is their spread.", "Tensors have x along a and y in the plane of a and b, and a Born tensor is that of the atom at its site's listed position, with a row for each direction of the field. An element's sites are numbered in the structure's order.", "The listed frequencies are harmonic, at Γ and transverse, with each degenerate set given once. Stability away from Γ wasn't calculated.", "The static permittivity is for a cell that keeps its shape, so it leaves out any part from a piezoelectric strain.", "The remaining notes are on the crystal's structure and ground state.", "In our tests on oxides, the gap in r²SCAN with a U missed measured ones by 0.5 eV on average, and was about as often too wide as too narrow.", "r²SCAN+U can choose the wrong magnetic order, or give one to a crystal that really has none."], "caution": "The crystal's structure or ground state is in some doubt; see the notes after the results.", "structure": {"cell": {"a": 9.561, "c": 7.587}, "sites": [["La", "3a", 0, 0, 0], ["Cr", "9d", 0.5567, 0, 0], ["B", "3b", 0, 0, 0.5], ["B", "9e", 0.4405, 0, 0.5], ["O", "9e", 0.586, 0, 0.5], ["O", "9e", 0.8552, 0, 0.5], ["O", "18f", 0.0308, 0.2197, 0.1887]], "relaxed_in": "r²SCAN+U (U = 1 eV on Cr)", "starting_structure": "a calculated one from the Alexandria database"}, "values": {"static_permittivity": 13.4, "electronic_permittivity": 3.74, "ionic_permittivity": 9.67, "refractive_index": 1.93, "principal_refractive_indices": [1.872, 1.965, 1.965], "birefringence": 0.094, "reflectance_below_the_gap": 0.101, "electronic_polarisability_Å3_per_formula_unit": 22.8, "static_permittivity_tensor": [[10.4, 0, 0], [0, 10.4, 0], [0, 0, 19.4]], "electronic_permittivity_tensor": [[3.86, 0, 0], [0, 3.86, 0], [0, 0, 3.5]], "born_charges_e": [{"site": "La", "mean": 4.25, "tensor": [[4.26, 0, 0], [0, 4.26, 0], [0, 0, 4.23]]}, {"site": "Cr", "mean": 3.38, "tensor": [[3.35, 0, 0], [0, 3.16, 0.01], [0, -0.03, 3.63]]}, {"site": "B1", "mean": 2.61, "tensor": [[3.57, 0, 0], [0, 3.57, 0], [0, 0, 0.68]]}, {"site": "B2", "mean": 2.47, "tensor": [[3.12, 0, 0], [0, 3.3, 0.16], [0, 0.29, 0.98]]}, {"site": "O1", "mean": -2.0, "tensor": [[-2.98, 0, 0], [0, -1.54, -0.34], [0, -0.33, -1.5]]}, {"site": "O2", "mean": -1.99, "tensor": [[-3.13, 0, 0], [0, -1.33, -0.53], [0, -0.43, -1.52]]}, {"site": "O3", "mean": -2.07, "tensor": [[-2.89, -0.1, -0.4], [-0.16, -1.71, -0.62], [-0.44, -0.53, -1.61]]}], "infrared_active_frequencies_cm-1": [41, 93, 191, 202, 208, 224, 251, 254, 282, 288, 308, 331, 342, 370, 393, 424, 424, 452, 475, 596, 637, 656, 677, 684, 737, 749, 987, 1187, 1207, 1326, 1343], "permittivity_that_each_adds": [4.05, 1.7, 0.0, 0.04, 0.0, 0.0, 0.26, 0.03, 0.28, 0.06, 0.01, 0.22, 0.11, 0.11, 0.09, 0.33, 0.07, 0.8, 0.46, 0.0, 0.0, 0.01, 0.03, 0.22, 0.02, 0.04, 0.01, 0.46, 0.06, 0.01, 0.22], "other_optical_frequencies_cm-1": [205, 322, 500, 647, 958, 1005, 1208], "highest_polar_longitudinal_frequency_cm-1": 1451}, "ground_state": {"method": "r²SCAN+U", "program": "dft", "energy_above_hull_meV_per_atom": 8, "magnetic_order": "ferromagnetic", "kind_of_order_is_decided_in_this_method": false}, "notes_on_the_results": {"notes": ["Of the 9.67 that the ions add to the mean permittivity, 4.05 comes from the vibration at 41 cm⁻¹ (kinetic energy 48% La, 38% O and 11% Cr), 1.70 from that at 93 cm⁻¹ (58% La, 25% O and 14% Cr) and 0.80 from that at 452 cm⁻¹ (59% O and 35% Cr). The polar vibrations' mean frequency, weighted by what each adds and taken over inverse squares, is 61 cm⁻¹.", "The lowest optical vibration's kinetic energy is 48% La, 38% O and 11% Cr, and the highest one's 73% B and 27% O.", "For comparison, the crystal was relaxed again and calculated wholly in PBEsol, with a U of 2.8 eV on Cr. Its volume there is 0.7% smaller. Its gap on the k-mesh is then 2.59 eV. That gives a mean electronic permittivity of 4.45 and a static one of 14.7, with the lowest vibration at 40 cm⁻¹. That relaxation, and any run in PBEsol with phonons or Berry phases, count in this record's times, but not in its values.", "The remaining notes are on the crystal's structure and ground state.", "The magnetic order is undecided, since the lowest states are too close to rank with confidence.", "The gap depends on the order: in r²SCAN+U and on the same k-points, another state, with a net moment of 3.0 μB per formula unit, has a gap that is 0.26 eV wider."]}, "run_times": {"this_property": ["r²SCAN+U finite-difference Γ-point phonons with their ground state (20 atoms, 54 k-points, spin-polarised): 2.6 min on 16 vCPUs (AMD EPYC).", "r²SCAN+U single point with Berry-phase polarisation, 9 runs (20 atoms, 4×4×4 k-mesh, spin-polarised): 18 to 35 s each on 4 vCPUs (AMD EPYC), summing to 4.8 min.", "r²SCAN+U single point with Berry-phase polarisation, 16 runs (20 atoms, 4×4×4 k-mesh, spin-polarised): 14 to 18 s each on 16 vCPUs (AMD EPYC), summing to 4.3 min.", "HSE06 single point (20 atoms, 3×3×3 k-mesh, spin-polarised): 33 s on 16 vCPUs (AMD EPYC).", "HSE06 DFPT permittivity and Born charges with their ground state (20 atoms, 3×3×3 k-mesh, further k-points of its own for the field's response, spin-polarised): 1.7 min on 32 vCPUs (AMD EPYC).", "PBEsol+U single point (20 atoms, 54 k-points, spin-polarised): 23 s on 4 vCPUs (Intel Xeon Platinum 8488C).", "PBEsol+U single point (20 atoms, 6×6×6 k-mesh, spin-polarised): 3 s on one H100 GPU.", "PBEsol+U relaxation (20 atoms, 54 k-points, spin-polarised, 6 steps): 4 s on one H100 GPU.", "PBEsol+U single point with band energies, 2 runs (20 atoms, 6×6×6 k-mesh, spin-polarised): 32 s (bands at 63 k-points) and 49 s (bands at 9 k-points) on 4 vCPUs.", "PBEsol+U DFPT Γ-point phonons, permittivity and Born charges with their ground state (20 atoms, 100 k-points, further k-points of its own for the field's response, spin-polarised): 96 s on 16 vCPUs (AMD EPYC).", "Together these used 3.8 vCPU-hours and 7 s of an H100."]}}